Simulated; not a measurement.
{"material": "amorphous Al₀.₆Si₀.₄O₁.₂₄N₀.₃₁ on 4H-SiC", "family": "amorphous insulators on GaN and silicon carbide", "design": {"channel": "4H-SiC", "host": "Al", "guest": "Si", "share": 0.4, "nitrogen": 0.2}, "what": "one cell of amorphous Al₀.₆Si₀.₄O₁.₂₄N₀.₃₁", "formula": "Al29N15O59Si19", "method": "Quenched from the melt with the learned potential PET-MAD, which also gave the vibrations, and relaxed with its cell in r²SCAN (our DFT code). The gap with vibrations is from one snapshot, so its difference from the gap at rest is noisy. A gap is at Γ. It passes over one filled level for every 20 anions, and up to as many empty ones that are spread over fewer than ten atoms. The optical permittivity is from r²SCAN in VASP.", "check_against_measurements": {"summary": "Barriers for holes were compared with 18 photoemission values from three groups, mostly of simple oxides on GaN. A change of insulator within one group's values was 0.63 eV off, against 1.03 eV for predicting no change, but among the metal oxides alone it was hardly better than predicting no change. Barriers for electrons failed the same check (1.6 eV off, no better than no change), and oxynitrides, the interface's own dipole and the other properties are unchecked.", "properties": {"barrier for holes": {"bar": "missed, with an error in a change of 0.63 eV, where 0.5 was allowed and predicting no change gives 1.03", "least_change_taken_as_resolved": "0.65 eV"}}, "failed": {"barrier for electrons": "an error in a change of 1.63 eV, against a bar of 0.50 and 1.60 for predicting no change"}}, "known_limit": "Against 12 measured cases on GaN and SiC, ten of this method's conduction edges were within about 0.8 eV, as often high as low. MgO's was about 3 eV too low, and that of an oxide of Al and Ti 1.5 eV too high. So a change in the barrier for electrons between insulators was no better than predicting none.", "caveats": ["By our own rule, a cell is partly crystallised if its cations' strongest Bragg peak is over half a perfect crystal's. Glassy ones have 0.15 to 0.4 of it, and some lie between.", "The hybrid's gaps of these glasses can miss those of real films by about 2 eV either way. Silica's is 9.9 eV against a measured 8.9 (Afanas'ev and Stesmans, 2000), and MgO's barriers on GaN are 2.3 eV for holes and 0.1 for electrons, against a measured 1.2 and 2.8 (Supardan and colleagues, 2019)."], "quench_ps": 13.8, "partly_crystallised": false, "density_g_cm3": 2.531, "optical_permittivity_zz": 2.605, "gap_ev": {"r2scan": 4.026, "hse06": 5.064, "dielectric_dependent_pbe0": 7.076, "dielectric_dependent_pbe0_with_vibrations": 6.684}, "cations": {"Al": {"anions_around": 4.172, "median_bond_angstrom": 1.829}, "Si": {"anions_around": 3.947, "median_bond_angstrom": 1.653}}, "largest_force_left_ev_angstrom": 0.017, "structure_from_learned_potential": {"lattice_angstrom": [[11.786, 0.0, 0.0], [0.0, 11.786, 0.0], [0.0, 0.0, 11.786]], "sites_fractional": [["O", 0.8033, 0.375, 0.5206], ["Si", 0.0954, 0.1734, 0.6496], ["O", 0.677, 0.5579, 0.632], ["Si", 0.324, 0.2323, 0.7625], ["Si", 0.7332, 0.0267, 0.6014], ["Al", 0.5226, 0.155, 0.5794], ["Al", 0.0517, 0.6204, 0.5756], ["O", 0.4236, 0.7534, 0.2503], ["N", 0.1598, 0.5042, 0.5532], ["O", 0.5703, 0.7889, 0.6439], ["Al", 0.3197, 0.4907, 0.0442], ["Al", 0.5671, 0.9048, 0.5539], ["Si", 0.2021, 0.7813, 0.6874], ["Si", 0.6705, 0.5372, 0.1024], ["O", 0.6308, 0.4196, 0.1605], ["O", 0.9254, 0.9259, 0.8385], ["Al", 0.047, 0.5112, 0.0102], ["O", 0.1873, 0.4878, 0.985], ["Al", 0.5334, 0.7766, 0.3465], ["O", 0.9585, 0.1813, 0.1435], ["O", 0.0527, 0.4113, 0.7691], ["Al", 0.81, 0.0878, 0.148], ["Al", 0.6995, 0.1609, 0.9599], ["O", 0.7776, 0.308, 0.2966], ["Al", 0.1295, 0.9231, 0.0212], ["Al", 0.955, 0.64, 0.7832], ["Al", 0.4828, 0.0902, 0.819], ["Si", 0.1796, 0.9155, 0.2879], ["O", 0.574, 0.6812, 0.4431], ["O", 0.5123, 0.4714, 0.806], ["O", 0.3782, 0.3631, 0.0732], ["O", 0.7441, 0.7838, 0.0411], ["Al", 0.3531, 0.8587, 0.9005], ["O", 0.8056, 0.9261, 0.6589], ["O", 0.9487, 0.2979, 0.9406], ["N", 0.4275, 0.5513, 0.5997], ["O", 0.5432, 0.6974, 0.8391], ["Al", 0.8741, 0.3743, 0.3844], ["O", 0.0721, 0.7923, 0.0414], ["N", 0.2785, 0.9789, 0.3725], ["N", 0.9431, 0.5785, 0.9232], ["O", 0.5939, 0.17, 0.8648], ["Al", 0.1032, 0.3786, 0.4799], ["Al", 0.446, 0.6868, 0.0966], ["Si", 0.9842, 0.8011, 0.381], ["Si", 0.4224, 0.4641, 0.7062], ["O", 0.3235, 0.6023, 0.1525], ["Si", 0.4186, 0.0079, 0.376], ["O", 0.4536, 0.1122, 0.4567], ["O", 0.415, 0.8036, 0.0186], ["O", 0.0527, 0.5946, 0.1489], ["O", 0.4338, 0.1199, 0.0921], ["O", 0.4792, 0.8903, 0.4363], ["O", 0.6958, 0.9627, 0.4716], ["Al", 0.3547, 0.2279, 0.0358], ["O", 0.6735, 0.827, 0.2843], ["Si", 0.5439, 0.0901, 0.1612], ["Al", 0.5707, 0.8313, 0.7902], ["Si", 0.6875, 0.2998, 0.1964], ["O", 0.4993, 0.0054, 0.2624], ["N", 0.7943, 0.5955, 0.1482], ["O", 0.2506, 0.96, 0.9431], ["N", 0.0739, 0.9108, 0.3851], ["O", 0.6964, 0.9023, 0.8522], ["O", 0.6142, 0.2716, 0.595], ["Al", 0.7191, 0.7269, 0.1751], ["O", 0.9544, 0.413, 0.1192], ["O", 0.9669, 0.7636, 0.2456], ["O", 0.8247, 0.1198, 0.8874], ["N", 0.5951, 0.0303, 0.6427], ["O", 0.4657, 0.9368, 0.8278], ["O", 0.803, 0.018, 0.2777], ["Si", 0.8179, 0.8606, 0.7816], ["O", 0.2553, 0.7148, 0.5819], ["N", 0.8234, 0.7236, 0.8012], ["O", 0.207, 0.1885, 0.0478], ["Al", 0.8038, 0.6483, 0.9464], ["Al", 0.5662, 0.6376, 0.582], ["O", 0.2757, 0.7802, 0.8014], ["O", 0.8632, 0.9833, 0.0443], ["Al", 0.1633, 0.9661, 0.5008], ["O", 0.1957, 0.1638, 0.754], ["O", 0.8551, 0.837, 0.4125], ["N", 0.767, 0.246, 0.0821], ["O", 0.4424, 0.5719, 0.9875], ["O", 0.9072, 0.5112, 0.3499], ["Al", 0.1693, 0.4145, 0.6864], ["Al", 0.2954, 0.5895, 0.5211], ["O", 0.4177, 0.1637, 0.6861], ["Si", 0.0742, 0.7308, 0.1629], ["Al", 0.9207, 0.5366, 0.2091], ["Al", 0.0901, 0.1218, 0.1059], ["Al", 0.2085, 0.1046, 0.9104], ["N", 0.1953, 0.7759, 0.2346], ["O", 0.9287, 0.5634, 0.6463], ["N", 0.3156, 0.3726, 0.7297], ["Si", 0.3024, 0.6822, 0.2644], ["Al", 0.944, 0.315, 0.7943], ["O", 0.1405, 0.9883, 0.1674], ["N", 0.6583, 0.0447, 0.0775], ["Al", 0.7218, 0.923, 0.0041], ["N", 0.6736, 0.5504, 0.9595], ["N", 0.3555, 0.1716, 0.8869], ["O", 0.5934, 0.2047, 0.2246], ["O", 0.0223, 0.6994, 0.4598], ["O", 0.0799, 0.7022, 0.7068], ["Al", 0.8013, 0.4899, 0.6306], ["Si", 0.7621, 0.9166, 0.3558], ["O", 0.9826, 0.1912, 0.7197], ["O", 0.5863, 0.6467, 0.1521], ["O", 0.1019, 0.0897, 0.5477], ["Si", 0.7496, 0.2774, 0.608], ["O", 0.7958, 0.1479, 0.5866], ["O", 0.1449, 0.2921, 0.593], ["Si", 0.924, 0.0328, 0.9237], ["Si", 0.5479, 0.5737, 0.8948], ["Si", 0.9067, 0.2934, 0.0683], ["O", 0.8068, 0.3487, 0.7193], ["O", 0.0079, 0.314, 0.3991], ["O", 0.299, 0.6084, 0.376], ["O", 0.1785, 0.9052, 0.6357], ["N", 0.0596, 0.0554, 0.9626]]}, "structure_after_r2scan": {"lattice_angstrom": [[11.731, -0.211, -0.137], [-0.211, 11.8, 0.142], [-0.137, 0.142, 11.715]], "sites_fractional": [["O", 0.7789, 0.3826, 0.5144], ["Si", 0.0908, 0.1824, 0.6356], ["O", 0.6754, 0.5661, 0.6198], ["Si", 0.3237, 0.233, 0.7564], ["Si", 0.7223, 0.0269, 0.5908], ["Al", 0.5147, 0.1486, 0.5767], ["Al", 0.0515, 0.6213, 0.5758], ["O", 0.43, 0.7531, 0.2501], ["N", 0.153, 0.5083, 0.5482], ["O", 0.5548, 0.784, 0.6646], ["Al", 0.3184, 0.4879, 0.0512], ["Al", 0.5611, 0.8813, 0.5506], ["Si", 0.2051, 0.7839, 0.6864], ["Si", 0.6755, 0.5299, 0.1191], ["O", 0.6258, 0.4053, 0.159], ["O", 0.9237, 0.9304, 0.8311], ["Al", 0.044, 0.5146, 0.0118], ["O", 0.1834, 0.487, 0.9934], ["Al", 0.5326, 0.8162, 0.3381], ["O", 0.9624, 0.1815, 0.1372], ["O", 0.061, 0.4118, 0.7615], ["Al", 0.8169, 0.0855, 0.1429], ["Al", 0.7001, 0.1527, 0.954], ["O", 0.7878, 0.3117, 0.2864], ["Al", 0.1223, 0.9246, 0.0167], ["Al", 0.9529, 0.6456, 0.7799], ["Al", 0.4742, 0.0912, 0.822], ["Si", 0.177, 0.9177, 0.2851], ["O", 0.5823, 0.7451, 0.4636], ["O", 0.5199, 0.485, 0.8064], ["O", 0.376, 0.3608, 0.0815], ["O", 0.7611, 0.7716, 0.0491], ["Al", 0.3476, 0.8602, 0.908], ["O", 0.7954, 0.9284, 0.653], ["O", 0.9499, 0.3034, 0.9343], ["N", 0.4298, 0.5579, 0.5943], ["O", 0.558, 0.7046, 0.8689], ["Al", 0.8696, 0.3495, 0.4004], ["O", 0.0659, 0.7915, 0.0376], ["N", 0.273, 0.9952, 0.3629], ["N", 0.9421, 0.5832, 0.922], ["O", 0.5935, 0.1677, 0.8589], ["Al", 0.0756, 0.3891, 0.4719], ["Al", 0.4524, 0.6832, 0.1004], ["Si", 0.9818, 0.7986, 0.3794], ["Si", 0.43, 0.47, 0.7036], ["O", 0.3238, 0.6029, 0.1544], ["Si", 0.4143, 0.0182, 0.3735], ["O", 0.454, 0.1289, 0.4416], ["O", 0.4143, 0.8014, 0.0242], ["O", 0.051, 0.5952, 0.1541], ["O", 0.4417, 0.1186, 0.0917], ["O", 0.4595, 0.9025, 0.441], ["O", 0.697, 0.9675, 0.4591], ["Al", 0.3595, 0.2268, 0.037], ["O", 0.6796, 0.8335, 0.2754], ["Si", 0.5511, 0.0772, 0.1586], ["Al", 0.5642, 0.8355, 0.8032], ["Si", 0.6917, 0.2907, 0.1906], ["O", 0.5021, 0.9904, 0.2629], ["N", 0.7936, 0.5778, 0.1951], ["O", 0.2467, 0.9609, 0.9426], ["N", 0.0762, 0.9059, 0.3855], ["O", 0.6988, 0.9007, 0.8564], ["O", 0.6023, 0.2703, 0.6039], ["Al", 0.7321, 0.7181, 0.1886], ["O", 0.9549, 0.4116, 0.1164], ["O", 0.9633, 0.7672, 0.2415], ["O", 0.8244, 0.1215, 0.8812], ["N", 0.5855, 0.019, 0.6283], ["O", 0.4624, 0.9394, 0.8367], ["O", 0.8203, 0.0205, 0.2759], ["Si", 0.8131, 0.8626, 0.7764], ["O", 0.2555, 0.7142, 0.585], ["N", 0.8214, 0.7256, 0.7951], ["O", 0.2123, 0.1853, 0.0473], ["Al", 0.8046, 0.6512, 0.9388], ["Al", 0.5652, 0.6511, 0.585], ["O", 0.2753, 0.7791, 0.8052], ["O", 0.8669, 0.9831, 0.04], ["Al", 0.1649, 0.9729, 0.4976], ["O", 0.192, 0.1695, 0.7489], ["O", 0.8549, 0.8342, 0.4131], ["N", 0.7681, 0.2405, 0.0762], ["O", 0.4456, 0.5665, 0.995], ["O", 0.9722, 0.4613, 0.3591], ["Al", 0.1749, 0.413, 0.6758], ["Al", 0.291, 0.5926, 0.5204], ["O", 0.4107, 0.1568, 0.6837], ["Si", 0.0704, 0.7325, 0.1624], ["Al", 0.9328, 0.5186, 0.223], ["Al", 0.0911, 0.1215, 0.1001], ["Al", 0.2076, 0.1075, 0.9057], ["N", 0.196, 0.7794, 0.2319], ["O", 0.9248, 0.5653, 0.6455], ["N", 0.3234, 0.3746, 0.7252], ["Si", 0.3032, 0.6863, 0.2618], ["Al", 0.9484, 0.3169, 0.7857], ["O", 0.1311, 0.9864, 0.163], ["N", 0.6616, 0.032, 0.0755], ["Al", 0.729, 0.9103, 0.0092], ["N", 0.6821, 0.5468, 0.9745], ["N", 0.3561, 0.1759, 0.8856], ["O", 0.6079, 0.186, 0.2277], ["O", 0.0118, 0.6886, 0.4521], ["O", 0.0776, 0.709, 0.7025], ["Al", 0.7946, 0.4926, 0.6267], ["Si", 0.7694, 0.9202, 0.3535], ["O", 0.9809, 0.196, 0.7107], ["O", 0.5931, 0.6411, 0.1585], ["O", 0.0986, 0.0879, 0.546], ["Si", 0.7382, 0.2793, 0.6087], ["O", 0.7827, 0.1531, 0.5814], ["O", 0.1542, 0.2972, 0.5795], ["Si", 0.9229, 0.0353, 0.9158], ["Si", 0.5552, 0.5745, 0.9087], ["Si", 0.9079, 0.2929, 0.0612], ["O", 0.8056, 0.3515, 0.7149], ["O", 0.9763, 0.2778, 0.4663], ["O", 0.2981, 0.6135, 0.3757], ["O", 0.1918, 0.9085, 0.6315], ["N", 0.0593, 0.0593, 0.956]]}, "run_times": ["r²SCAN and HSE06 on the channel's crystal in our DFT code (8 atoms): 8 s on 16 vCPUs (Intel Xeon).", "melt, quench and vibrations of the glass with PET-MAD, 6 runs (122 atoms): 1,473 to 1,569 s each on 4 vCPUs (Intel Xeon).", "r²SCAN relaxation of the glass in our DFT code, 6 runs (122 atoms): 117 to 403 s each on 16 vCPUs (AMD EPYC, Intel Xeon).", "levels of the glass in our DFT code, once with HSE06 and twice with dielectric-dependent PBE0, 6 runs (122 atoms): 204 to 504 s each on 16 vCPUs (Intel Xeon).", "melt and quench of the insulator on the channel with PET-MAD, 10 runs (294 atoms): 1,216 to 2,300 s each on 16 vCPUs (AMD EPYC, Intel Xeon).", "r²SCAN relaxation of the stack in our DFT code, 10 runs (390 atoms): 156 to 381 s each on 16 vCPUs (AMD EPYC, Intel Xeon)."]}